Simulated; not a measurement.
{"formula": "Sn2O3", "space_group": "R-3", "property": "point defect", "of": {"defect": "C on O's site"}, "method": {"name": "HSE06 supercell at one k-point, with the atoms held where r²SCAN+rVV10 left them after a search in PBEsol, and corrected for its size", "program": "VASP 6.6.1, with our DFT code for the band gap and the permittivities, and pydefect 0.10.1 for the correction", "known_error": "Only two deep acceptors' levels were checked, which were 0.06 and 0.13 eV deeper than measured; it binds localised holes less deeply than our study in r²SCAN, by up to 2 eV in the widest gaps."}, "notes": ["Charges from +2 to −2 were calculated, in a supercell of 60 atoms whose images lie 10.6 Å apart. There, at one mean-value k-point, away from Γ, VASP relaxed 19 defect structures with PBEsol, and then, with r²SCAN+rVV10, the best at each charge that the defect held. A relaxation stops, often at its first step in the second functional, once it is predicted to gain under 4 meV more in the first or 8 meV in the second, and that gain is counted. One that runs out of steps may have up to 50 meV left. The size correction (after Kumagai and Oba) uses a static permittivity of 7.6 to 10.1 by axis.", "The remaining notes are on the crystal's structure and ground state.", "The gap in r²SCAN+rVV10 is typically 20 to 30% too narrow, by our tests."], "caution": "Some of these results are doubtful; see the notes after them.", "structure": {"cell": {"a": 5.314, "c": 20.602}, "sites": [["Sn", "6c", 0, 0, 0.1072], ["Sn", "6c", 0, 0, 0.3331], ["O", "18f", 0.0009, 0.3472, 0.0541]], "relaxed_in": "r²SCAN+rVV10", "starting_structure": "a calculated one from the Open Quantum Materials Database"}, "values": {"host_band_gap_eV": 3.21, "stable_charges": null, "transition_levels": [{"charges": "+2/+1", "above_valence_band_eV": null, "below_conduction_band_eV": null}, {"charges": "+1/-1", "above_valence_band_eV": null, "below_conduction_band_eV": null}, {"charges": "-1/-2", "above_valence_band_eV": 1.44, "below_conduction_band_eV": 1.77}]}, "ground_state": {"method": "r²SCAN+rVV10", "program": "our DFT code", "energy_above_hull_meV_per_atom": 85, "magnetic_order": "none"}, "notes_on_the_results": {"notes": ["VASP then ran HSE06 on five of the defect's structures and on the perfect cell, with the atoms held. Those are the states that were stable in r²SCAN or might become so, and the hybrid hasn't tested any other charge. The valence-band top is the perfect cell's highest level, moved by r²SCAN's step from its k-point to the true top, and the gap of 3.2 eV is HSE06's by our DFT code. These values leave out spin–orbit coupling, which hardly changes the ground state's gap.", "As the Fermi level rises through the gap, the defect's charge seems to go from +2 to +1, then −1, then −2. (+2/+1) isn't settled, and came out 0.21 eV above the valence-band top and 3.01 eV below the conduction-band bottom. (+1/−1) isn't settled: at a charge of 0, a further hole may well be held like the one before it, but this method can't show by how much. Whatever that state's energy, the charges +1 and −1 cross 0.81 eV above the valence-band top and 2.41 eV below the conduction-band bottom, so the acceptor level is at least that deep. The charge of +1 may not be stable at all, since the state at a charge of 0 may lie lower. (−1/−2) lies 1.44 eV above the valence-band top and 1.77 eV below the conduction-band bottom.", "Counting from the valence-band top, the study from r²SCAN+rVV10's energies, in the same gap, has (+1/−1) unsettled at 0.56 eV; (−1/−2) at 1.68 eV. That study's energy at a charge of −1 isn't plain r²SCAN's, whose self-interaction tends to spread a carrier. The trapped hole's energy is taken from its orbital, as calculated in the same structure without that carrier. Not all of that study's levels are settled.", "At a charge of −2, it has 4 Sn at 2.14 to 2.35 Å, where O had 3 Sn at 2.06 to 2.14 Å, and lies 0.4 Å off the site, and one Sn atom has moved 1.1 Å towards the defect's site. At a charge of −1, with one unpaired electron and 66% of the atoms' spin on one Sn and one C, it has 4 Sn at 2.13 to 2.38 Å, where O had 3 Sn at 2.06 to 2.14 Å, and lies 0.5 Å off the site, and one Sn atom has moved 1.0 Å towards the defect's site. At a charge of +1, with one unpaired electron and 66% of the atoms' spin on one C, it has 3 Sn at 2.08 to 2.16 Å, where O had 3 Sn at 2.06 to 2.14 Å, and lies 0.5 Å off the site, and one Sn atom has moved 1.2 Å off its site. At a charge of +2, it has 1 O at 1.21 Å and 2 Sn at 2.16 to 2.20 Å, where O had 3 Sn at 2.06 to 2.14 Å (of which 1 Sn is now 4.09 Å away), and lies 2.9 Å off the site, and one O atom has moved 1.4 Å away from the defect's site.", "With self-interaction taken out, the study in r²SCAN traps a hole 1.68 eV from the valence-band top, at a charge of −1. Methods can differ by half an eV or more on such a carrier, even on one structure.", "That near the valence-band top, and at so high a charge, (+2/+1) may not lie in the gap at all, given the error of the correction for the cell's size.", "At a charge of +2 it has moved so far that it is really an interstitial beside a vacancy. Only the nearest neighbours are listed, so longer bonds may be left out.", "HSE06 often makes so wide a gap too narrow, by a few tenths of an eV or, in the widest, by over 2 eV, so levels may lie further from one edge or both than is given, and one just inside the true gap may be missed.", "The remaining notes are on the crystal's structure and ground state.", "Only estimates put some other structures of this formula higher, so one may still be lower. They rest partly on a stored DFT result in our DFT code's r²SCAN, shifted by a fit to the scale of our DFT code's r²SCAN+rVV10, and partly on a structure that a learned potential relaxed, and DFT didn't."]}, "run_times": {"this_property": ["Our DFT code, r²SCAN single point, 2 runs (10 atoms): 5 s (81 k-points) and 8 s (245 k-points) on 4 vCPUs (Intel Xeon).", "Our DFT code, r²SCAN single point with band energies, 4 runs (10 atoms): from 4 s (128 k-points, bands at 4 k-points) to 9 s (81 k-points, bands at 69 k-points) on 4 vCPUs, summing to 27 s.", "Our DFT code, HSE06 single point with band energies (10 atoms, 81 k-points, bands at 3 k-points): 69 s on 16 vCPUs (AMD EPYC).", "Our DFT code, r²SCAN DFPT Γ-point phonons, permittivity and Born charges with their ground state (10 atoms, 81 k-points, further k-points of its own for the field's response): 35 s on 4 vCPUs (Intel Xeon 6975P-C).", "pydefect, finite-size charge corrections, 35 runs: 2 to 3 s each on 4 vCPUs, summing to 73 s.", "Its runs, timed or not, include those on the perfect crystal, and the semilocal search for the defect's structures."]}}